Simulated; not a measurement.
{"formula": "Cd2OS", "space_group": "I-42d", "property": "a calculation that gave no result", "of": {"calculation": "a search for hops in a learned potential", "settings": {"ion": "O", "by": "interstitial"}}, "method": {"name": "a search for hops in a learned potential, for the crystal as relaxed in r²SCAN", "program": "UPET 0.3.1, and the DFT code"}, "notes": ["The remaining notes are on the crystal's structure and ground state.", "The gap of an oxide of Zn, Cd, In or tetravalent Sn in r²SCAN is often half the real one."], "structure": {"cell": {"a": 5.477, "c": 10.806}, "sites": [["Cd", "8d", 0.1973, 0.25, 0.125], ["O", "4a", 0, 0, 0], ["S", "4b", 0, 0, 0.5]], "relaxed_in": "r²SCAN", "starting_structure": "a calculated one from the Alexandria database"}, "ground_state": {"method": "r²SCAN", "program": "dft", "energy_above_hull_meV_per_atom": 72, "magnetic_order": "none"}, "notes_on_the_results": {"notes": ["No barrier is given for interstitial O, since the learned potential PET-MAD lets the extra O bond to another, as a neutral atom would and an ion wouldn't, so it may have missed the ion's own hops. So DFT had no sound path to calculate. The search ran in the learned potential PET-MAD, in a supercell of 64 atoms that repeats every 11.0 Å, with the crystal's lattice held. The interstitial and its saddles were then relaxed again in a cell of 320 atoms (20.4 Å), whose energies are given. The potential has no notion of charge. The interstitial can rest in several forms. Form A is at (0.28, 0.54, 0.03), with 1 S at 1.64 Å and 2 Cd at 2.19 to 2.42 Å. Form B, which is 1.18 eV higher, is at (0.53, 0.02, 0.68), with 2 Cd at 2.18 Å and 1 O at 1.46 Å. Form C, which is 1.25 eV higher, is a pair of O atoms 1.48 Å apart that share one O site. Energies are counted from the interstitial's lowest form. The interstitial's lowest hops are one from form A to form A, of 1.85 Å, with its saddle at 0.31 eV; one from form A to form A, of 2.47 Å in the ab plane, at 0.39 eV; one from form B to form B, of 0.74 Å, at 1.18 eV; one from form B to form C, in which 2 atoms move together, by 1.19 and 0.78 Å, at 1.34 eV; one from form B to form C, of 0.78 Å, at 1.34 eV. Of 26 candidate hops, 19 were followed to a saddle, and 4 of those proved to be several hops in a row. The search dropped 3 of the 26 beforehand, for lying over about 5 eV halfway or for sliding to another resting place. As the potential relaxes them, without DFT, the hops that it followed to a saddle cross the crystal in the ab plane at 1.38 eV. That figure doesn't count as a value. As the potential relaxes it, a form of the interstitial has equivalent places 0.4 Å apart, which the search counts as one. No saddle was sought for the step between them, so if the path needs that step, the barrier may be higher. Every barrier, place, length and energy here, but the perfect crystal's, comes from structures that the learned potential relaxed and DFT didn't. In the supercell the potential has 1.39 eV for the saddle that limits its own easiest path, and on the same structures, with no atom moved, a second potential, PET-OMat, has 1.42 eV."]}, "run_times": {"this_calculation": ["The learned potential PET-MAD, relaxations and nudged elastic bands for an interstitial's hops, then single points of the smaller cell in PET-OMat (65 atoms, at least 19 paths, minima and saddles relaxed again with 321 atoms): 4.2 h on 16 vCPUs (AMD EPYC)."]}}